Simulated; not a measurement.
{"formula": "CsP", "space_group": "P2_12_12_1", "property": "band gap", "method": {"name": "HSE06, without phonons or spin–orbit coupling, but for the values that name the coupling", "program": "dft", "known_error": "In our tests on 150 semiconductors to which it gave 1 to 4 eV, HSE06 missed the measured gap by 0.3 eV on average, and was up to about 1 eV too narrow in ionic ones."}, "structure": {"cell": {"a": 6.192, "b": 7.006, "c": 12.554}, "sites": [["Cs", "4a", 0.1132, 0.1295, 0.0878], ["Cs", "4a", 0.1568, 0.3493, 0.7198], ["P", "4a", 0.1091, 0.5979, 0.9743], ["P", "4a", 0.1545, 0.1882, 0.4104]], "relaxed_in": "r²SCAN+rVV10", "starting_structure": "a calculated one from the Alexandria database"}, "values": {"band_gap_eV": 1.51, "gap_type": "direct", "valence_top_at": "Γ", "conduction_bottom_at": "Γ", "least_direct_gap_eV": 1.51, "band_gap_with_spin_orbit_eV": 1.51}, "ground_state": {"method": "r²SCAN+rVV10", "program": "dft", "energy_above_hull_meV_per_atom": 15, "band_gap_eV": 1.09, "magnetic_order": "none"}, "notes_on_the_results": {"notes": ["Spin–orbit coupling doesn't change the gap in r²SCAN on this structure, and so is taken not to change HSE06's."]}, "run_times": {"this_property": ["HSE06 single point with band energies (16 atoms, 32 k-points, bands at 1 k-point): 26 s on 32 vCPUs (Intel Xeon).", "r²SCAN single point, 2 runs (16 atoms): 13 s (18 k-points) and 28 s (72 k-points) on 4 vCPUs.", "r²SCAN single point with band energies (16 atoms, 18 k-points, bands at 58 k-points): 14 s on 16 vCPUs (AMD EPYC).", "r²SCAN single point with band energies (16 atoms, 18 k-points, bands at 10 k-points): 17 s on 4 vCPUs (AMD EPYC).", "r²SCAN+SOC single point with band energies (16 atoms, 18 k-points, with a search for the band edges over many further k-points): 2.9 min on 16 vCPUs (Intel Xeon).", "Together these used 68 vCPU-minutes.", "Of these, the runs added for a study of the band edges with spin–orbit coupling (methods run: r²SCAN, r²SCAN+SOC) used 54 vCPU-minutes.", "A calculation may also rest on runs that weren't added for it."]}}